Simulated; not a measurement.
{"formula": "Ba(AsF6)2", "space_group": "P1", "property": "point defect", "of": {"defect": "W on As's site", "site": ["As", "1a", 0.4859, 0.5433, 0.2646]}, "method": {"name": "r²SCAN+rVV10 supercell at one k-point, searched from several starting structures in PBEsol, corrected for its size, and set against HSE06's band edges", "program": "VASP 6.6.1, with our DFT code for the band edges and the permittivity, and pydefect 0.10.1 for the correction"}, "notes": ["Charges from +1 to −3 were calculated, in a supercell of 60 atoms whose images lie 9.8 Å apart. There, at one mean-value k-point, away from Γ, VASP relaxed 21 defect structures with PBEsol, and then, with r²SCAN+rVV10, the best at each charge that the defect held. A relaxation stops, often at its first step in the second functional, once it is predicted to gain under 4 meV more in the first or 8 meV in the second, and that gain is counted. One that runs out of steps may have up to 50 meV left. The size correction (after Kumagai and Oba) uses a static permittivity of 3.8 to 4.9 by axis. Of two sites it is on the one that is lowest at a charge of +1, by 0.04 eV in PBEsol. Its other charges were started only there, and on another site its levels may differ.", "Each charge's spin was chosen at a k-point that splits degenerate levels, and in PBEsol unless another came close there, so a higher one may be the true one. Only the nearest neighbours are listed, so longer bonds may be left out.", "Spin–orbit coupling is left out, though it is strong in the 5d shell of W, so any level or spin that involves that shell is less sure.", "The remaining notes are on the crystal's structure and ground state.", "The gap of a halide in r²SCAN+rVV10 is typically 25 to 35% too narrow, by our tests."], "caution": "Some of these results are doubtful; see the notes after them.", "structure": {"cell": {"a": 4.907, "b": 5.307, "c": 9.556, "alpha": 76.6, "beta": 74.54, "gamma": 62.52}, "sites": [["Ba", "1a", 0, 0, 0], ["As", "1a", 0.4859, 0.5433, 0.2646], ["As", "1a", 0.9002, 0.6747, 0.7371], ["F", "1a", 0.0508, 0.512, 0.9065], ["F", "1a", 0.1001, 0.8836, 0.7138], ["F", "1a", 0.0845, 0.7476, 0.2861], ["F", "1a", 0.2105, 0.407, 0.652], ["F", "1a", 0.4546, 0.4612, 0.0965], ["F", "1a", 0.4509, 0.2412, 0.3538], ["F", "1a", 0.5191, 0.8523, 0.1496], ["F", "1a", 0.5228, 0.6446, 0.4104], ["F", "1a", 0.5892, 0.9331, 0.8489], ["F", "1a", 0.6913, 0.4653, 0.7942], ["F", "1a", 0.7356, 0.8453, 0.5885], ["F", "1a", 0.8889, 0.3548, 0.2093]], "relaxed_in": "r²SCAN+rVV10", "starting_structure": "a guess, made by putting other elements into another crystal's structure, and relaxing or resizing it with learned potentials"}, "values": {"stable_charges": null, "transition_levels": null}, "ground_state": {"method": "r²SCAN+rVV10", "program": "our DFT code", "energy_above_hull_meV_per_atom": 0, "magnetic_order": "none"}, "notes_on_the_results": {"notes": ["The band edges are HSE06's, by our DFT code, 8.1 eV apart. Aligned by the mean electrostatic potential, HSE06's valence-band top lies 1.18 eV below r²SCAN+rVV10's, and its conduction-band bottom 0.56 eV above r²SCAN+rVV10's, whose gap is 6.32 eV with the supercell's settings. Unless it is said below, a deep level stays put while those edges move, so its depth changes by that edge's shift.", "The defect's levels aren't settled, since at a charge of −3 the whole cell rearranged. Started from the same rearrangement, the perfect supercell gains nothing that matters in PBEsol, so the rearrangement is the defect's own, and reaches too far for this cell.", "The study goes on without counting those runs of the defect, so none of the numbers below is settled. That leaves no calculated state at a charge of −3, though one there may be stable. It may lie far lower, so any formation energy below may be far too high, and any charge beyond those that were calculated is a guess. As the Fermi level rises through the gap, the defect's charge goes from +1 to 0, then −1, then −2. (+1/0) lies 4.81 eV above the valence-band top and 3.25 eV below the conduction-band bottom. (0/−1) lies 5.56 eV above the valence-band top and 2.50 eV below the conduction-band bottom. (−1/−2) lies 7.33 eV above the valence-band top and 0.72 eV below the conduction-band bottom. A missing state could only deepen the donor level.", "At a charge of +1, it has 6 F at 1.80 to 1.92 Å, where As had 6 F at 1.68 to 1.82 Å. At a charge of 0, with one unpaired electron and 86% of the atoms' spin on one W, it has 6 F at 1.83 to 2.00 Å, where As had 6 F at 1.68 to 1.82 Å. At a charge of −1, it has 7 F at 1.83 to 2.01 Å, where As had 6 F at 1.68 to 1.82 Å, and lies 0.5 Å off the site, and 2 F atoms have moved 1.1 to 1.3 Å off their sites. At a charge of −2, with one unpaired electron and 88% of the atoms' spin on one W, it has 7 F at 1.86 to 2.09 Å, where As had 6 F at 1.68 to 1.82 Å, and lies 0.5 Å off the site, and 2 F atoms have moved 1.1 to 1.2 Å off their sites.", "Formation energy, not settled: 0.95 eV with the Fermi level in mid-gap (−3.08 eV at the valence-band top and −1.49 eV at the conduction-band bottom), under the conditions of growth that favour the defect most, with chemical potentials, counted from the elements at 0 K, of −6.20 eV for W and −2.28 eV for As, in equilibrium with solid Ba(AsF₆)F (structure by analogy), solid WF₆ from the Materials Project and solid Ba(AsF₃)(AsF₆)₂ (structure by analogy). Where the energy is below zero, the defect would form until it had moved the Fermi level.", "At a charge of 0 the defect can capture a hole from the valence-band top, which frees 4.81 eV. Its luminescence isn't settled, since its levels aren't, so these numbers are only for information. The atoms then move, by 4.5 amu^½ Å in mass-weighted distance, and give 1.43 eV to phonons, so the emission peaks at 3.37 eV. Of that relaxation, 0.56 eV is the correction for the cell's size, mostly for the ions' polarisation beyond it. The motion and its forces are only those within the cell. By the forces that set off that motion, the phonons' mean energy is 58 meV, and so the Huang–Rhys factor is 25. That makes the band 0.68 eV wide at half its height in the cold, and 0.75 eV at 300 K. The two states' parabolas cross 2.0 eV up, which is the classical barrier to capture without light. Any error in HSE06's gap passes into these energies.", "At a charge of −3 at least one starting structure didn't settle, or rearranged the whole cell, and is left out. Where W has a partly filled d or f shell, its levels are less sure, since r²SCAN misplaces such a shell.", "These further numbers aren't settled. A state at a charge of −3 isn't counted, since the whole cell rearranged. If it is counted, then by r²SCAN+rVV10's own states, at +1, 0, −1, −2 and −3, (−2/−3) lies 0.72 eV below the conduction-band bottom."], "on_the_method": {"known_error": "Twenty donors' levels were 0.15 eV from measured ones on average, but the seven deeper than 0.1 eV were 0.4 off and the worst 1.4; formation energies were 0.5 eV off for Schottky and Frenkel pairs, nearly all in halides, and a like calculation of neutral oxygen vacancies was 0.8 eV off."}}, "run_times": {"this_property": ["Our DFT code, r²SCAN single point (15 atoms, 60 k-points): 22 s on 4 vCPUs (AMD EPYC).", "Our DFT code, r²SCAN single point (15 atoms, 192 k-points): 12 s on 16 vCPUs (AMD EPYC).", "Our DFT code, r²SCAN single point with band energies, 2 runs (15 atoms, 60 k-points): 9 s (bands at 52 k-points) and 17 s (bands at 176 k-points) on 16 vCPUs (AMD EPYC).", "Our DFT code, HSE06 single point with band energies (15 atoms, 24 k-points, bands at 2 k-points): 84 s on 16 vCPUs (AMD EPYC).", "Our DFT code, r²SCAN single point with band energies (15 atoms, 96 k-points, bands at 4 k-points): 11 s on 16 vCPUs (AMD EPYC).", "Our DFT code, r²SCAN DFPT Γ-point phonons, permittivity and Born charges with their ground state (15 atoms, 60 k-points, further k-points of its own for the field's response): 45 s on 16 vCPUs (AMD EPYC).", "pydefect, finite-size charge corrections, 23 runs: 2 to 3 s each on 4 vCPUs, summing to 48 s.", "Its runs, timed or not, include those on the perfect crystal, and any on an element, but not those behind its hull of competing phases."]}}